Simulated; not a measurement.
{"formula": "ScF3", "space_group": "Pm-3m", "property": "point defect", "of": {"defect": "Al on Sc's site"}, "method": {"name": "HSE06 supercell at one k-point, with the atoms held where r²SCAN left them after a search in PBEsol, and corrected for its size", "program": "VASP 6.6.1, with our DFT code for the band gap and the permittivities, and pydefect 0.10.1 for the correction", "known_error": "This sort of defect wasn't checked systematically, but donors' levels deeper than 0.1 eV were 0.3 eV from measured ones on average, and anion vacancies' 0.5 eV; it binds localised holes less deeply than our study in r²SCAN, by up to 2 eV in the widest gaps."}, "notes": ["An electron that might trap itself beside it wasn't sought. Only the nearest neighbours are listed, so longer bonds may be left out.", "The remaining notes are on the crystal's structure and ground state.", "The gap of a halide in r²SCAN is typically 25 to 35% too narrow, by our tests."], "caution": "Some of these results are doubtful; see the notes after them.", "structure": {"cell": {"a": 4.03}, "sites": [["Sc", "1a", 0, 0, 0], ["F", "3d", 0.5, 0, 0]], "relaxed_in": "r²SCAN", "starting_structure": "a calculated one from the Materials Project"}, "values": {"host_band_gap_eV": 8.8, "stable_charges": [1, 0], "transition_levels": [{"charges": "+1/0", "above_valence_band_eV": 0.61, "below_conduction_band_eV": 8.19}]}, "ground_state": {"method": "r²SCAN", "program": "our DFT code", "energy_above_hull_meV_per_atom": 0, "magnetic_order": "none"}, "notes_on_the_results": {"notes": ["Charges from +2 to −2 were calculated, in a supercell of 48 atoms whose images lie 9.9 Å apart. There, at one mean-value k-point, away from Γ, VASP relaxed 15 defect structures with PBEsol, and then, with r²SCAN, the best at each charge that the defect held. A relaxation stops, often at its first step in the second functional, once it is predicted to gain under 4 meV more in the first or 8 meV in the second, and that gain is counted. One that runs out of steps may have up to 50 meV left. The size correction (after Kumagai and Oba) uses a static permittivity of 7.4.", "VASP then ran HSE06 on two of the defect's structures and on the perfect cell, with the atoms held. Those are the states that were stable in r²SCAN or might become so, and the hybrid hasn't tested any other charge. The valence-band top is the perfect cell's highest level, moved by r²SCAN's step from its k-point to the true top, and the gap of 8.8 eV is HSE06's by our DFT code.", "As the Fermi level rises through the gap, the defect's charge goes from +1 to 0. (+1/0) lies 0.61 eV above the valence-band top and 8.19 eV below the conduction-band bottom. No negative state was found to be stable in the gap.", "Counting from the valence-band top, the study from r²SCAN's energies, in the same gap, has (+1/0) at 2.15 eV. That study's energy at a charge of +1 isn't plain r²SCAN's, whose self-interaction tends to spread a carrier. The trapped hole's energy is taken from its orbital, as calculated in the same structure without that carrier.", "At a charge of 0, it has 6 F at 1.84 Å, where Sc had 6 F at 2.02 Å. At a charge of +1, with one unpaired electron and 97% of the atoms' spin on two F, it has 6 F at 1.76 to 1.86 Å, where Sc had 6 F at 2.02 Å, and lies 0.3 Å off the site.", "At a charge of +1, HSE06 leaves a force of 0.8 eV/Å, net of any in the perfect cell, on an atom, so that state might gain up to some tenths of an eV by relaxing. With self-interaction taken out, the study in r²SCAN traps a hole 2.15 eV from the valence-band top, at a charge of +1. Methods can differ by half an eV or more on such a carrier, even on one structure.", "HSE06 often makes so wide a gap too narrow, by a few tenths of an eV or, in the widest, by over 2 eV, so levels may lie further from one edge or both than is given, and one just inside the true gap may be missed.", "The remaining notes are on the crystal's structure and ground state.", "The crystal's relaxation began in space group R32 with 4 atoms in the primitive cell, and ended within 0.03 Å of the higher symmetry of space group Pm-3m."]}, "run_times": {"this_property": ["Our DFT code, r²SCAN single point (4 atoms, 128 k-points): 5 s on 4 vCPUs (AMD EPYC).", "Our DFT code, HSE06 single point with band energies (4 atoms, 5×5×5 k-mesh, bands at 1 k-point): 17 s on 16 vCPUs (AMD EPYC).", "Our DFT code, r²SCAN single point with band energies (4 atoms, 7×7×7 k-mesh, bands at 4 k-points): 3 s on 4 vCPUs (AMD EPYC).", "Our DFT code, r²SCAN DFPT Γ-point phonons, permittivity and Born charges with their ground state (4 atoms, 128 k-points, further k-points of its own for the field's response): 9 s on 4 vCPUs (AMD EPYC).", "pydefect, finite-size charge corrections, 19 runs: 2 to 3 s each on 4 vCPUs (AMD EPYC), summing to 52 s.", "Its runs, timed or not, include those on the perfect crystal, and the semilocal search for the defect's structures."]}}